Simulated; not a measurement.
{"formula": "MnSc2SnO6", "space_group": "R3", "property": "relaxed structure and formation energy", "method": {"name": "r²SCAN+U (U = 1.7 eV on Mn)", "program": "dft", "known_error": "On oxides and halides with a U in our tests, it missed measured formation enthalpies by 0.03 eV per atom and volumes by 1% on average. Its competing phases and elements may have used any of our builds. Put on one zero, their energies agreed within 0.13 meV per atom in nine of ten, but about one magnetic run in fifty ended in another state."}, "notes": ["A learned potential took the relaxation's first steps, and DFT finished it. No distortion of lower symmetry was looked for, except any that an order of spins or orbitals brings, so the crystal may be unstable against one.", "The values with spin–orbit coupling rest on a further run, with no atom moved and the spins started along c. All the others leave it out.", "The hull is built from a list of measured and predicted phases of these elements, in the same method. Most of those were relaxed by a learned potential and then loosely by DFT, which in a few left the potential's cell as it was.", "The energies of the metals with a U, and of O₂, F₂ and Cl₂, each have a shift that is fitted to measured formation enthalpies.", "A label such as Sc1 counts that element's sites, in the structure's order.", "Our list of phases has no other structure of this formula, so none was compared.", "Its gap is called direct or indirect in the zone of the magnetic cell, which is twice as large as the crystal's primitive cell and folds its bands.", "In our tests on oxides of divalent Mn or Ni, the gap in r²SCAN with a U was mostly too narrow, by up to 1.8 eV.", "r²SCAN+U can choose the wrong magnetic order, or give one to a crystal that really has none."], "structure": {"cell": {"a": 5.352, "c": 14.373}, "sites": [["Mn", "3a", 0, 0, 0], ["Sc", "3a", 0, 0, 0.2164], ["Sc", "3a", 0, 0, 0.7188], ["Sn", "3a", 0, 0, 0.5111], ["O", "9b", 0.0044, 0.3122, 0.1152], ["O", "9b", 0.0486, 0.6811, 0.2781]], "relaxed_in": "r²SCAN+U (U = 1.7 eV on Mn)", "before_relaxation": {"source": "a calculated one from the Alexandria database", "space_group": "R3", "cell": {"a": 5.406, "c": 14.537}, "sites": [["Mn", "3a", 0, 0, 0], ["Sc", "3a", 0, 0, 0.2157], ["Sc", "3a", 0, 0, 0.7174], ["Sn", "3a", 0, 0, 0.5097], ["O", "9b", 0.0024, 0.3106, 0.1139], ["O", "9b", 0.049, 0.6828, 0.2772]]}}, "values": {"formation_energy_eV_per_atom": -2.929, "energy_above_hull_meV_per_atom": 35, "band_gap_eV": 2.72, "gap_is_direct": true, "least_direct_gap_eV": 2.72, "density_g_per_cm3": 5.02, "volume_Å3_per_atom": 11.88, "magnetic_order": "antiferromagnetic", "kind_of_order_is_decided_in_this_method": true, "net_moment_μB_per_formula_unit": 0.0, "formation_energy_with_spin_orbit_eV_per_atom": -2.927, "band_gap_with_spin_orbit_eV": 2.72, "dimensions_of_bonding": 3, "is_polar": true, "nearest_neighbours_Å": {"Sn–O": 2.04, "Sc–O": 2.05, "Mn–O": 2.11}, "neighbours": {"Mn": "6 O (3 at 2.11 and 3 at 2.34 Å) [MnO₆ octahedron, uneven bonds, angles 76 to 107°]", "Sc1": "6 O (3 at 2.05 and 3 at 2.21 Å) [ScO₆ octahedron, angles 81 to 103°]", "Sc2": "6 O (3 at 2.07 and 3 at 2.20 Å) [ScO₆ octahedron, angles 76 to 102°]", "Sn": "6 O (3 at 2.04 and 3 at 2.13 Å) [SnO₆ octahedron, angles 79 to 102°]", "O1": "1 Sn at 2.04 Å, 2 Sc at 2.07 and 2.21 Å and 1 Mn at 2.34 Å", "O2": "2 Sc at 2.05 and 2.20 Å, 1 Mn at 2.11 Å and 1 Sn at 2.13 Å"}, "shortest_distances_of_other_pairs_Å": {"Sc–Sn": 2.99, "Mn–Sc": 3.11, "Mn–Sn": 3.81, "Sc–Sc": 3.89}, "lowest_mixture_of_other_formulas": [{"formula": "Sc2O3", "space_group": "Ia-3", "share_of_atoms": 0.5, "formation_energy_eV_per_atom": -3.946, "structure_is_from": "the Materials Project"}, {"formula": "Mn2SnO4", "space_group": "Imma", "share_of_atoms": 0.35, "formation_energy_eV_per_atom": -1.989, "structure_is_from": "the Materials Project"}, {"formula": "SnO2", "space_group": "P4_2/mnm", "share_of_atoms": 0.15, "formation_energy_eV_per_atom": -1.968, "structure_is_from": "the Materials Project"}], "energy_above_that_mixture_meV_per_atom": 35}, "notes_on_the_results": {"notes": ["Through its 6 O, Mn shares a face with 1 Sc, edges with 3 Sc, and corners with 3 Sc and 6 Sn. Through its 6 O, Sc1 shares a face with 1 Mn, edges with 3 Sn, and corners with 3 Mn and 6 Sc (Sc–O–Sc 130 to 135°). Through its 6 O, Sc2 shares a face with 1 Sn, edges with 3 Mn, and corners with 6 Sc (Sc–O–Sc 130 to 135°) and 3 Sn. Through its 6 O, Sn shares a face with 1 Sc, edges with 3 Sc, and corners with 6 Mn and 3 Sc.", "The formation energy is relative to Mn's fitted energy, hcp Sc (ferromagnetic in r²SCAN, unlike the real metal; the moments lower that metal by about 40 meV per Sc atom), grey Sn and O₂'s fitted energy.", "Occupations of the d shells' natural orbitals, out of 1 for each spin, with U = 1.7 eV on Mn: Mn, majority 0.99 × 5 and minority 0.09 × 2, 0.03 × 3."]}, "run_times": {"relaxation_and_ground_state": ["The learned potential PET-OMat, first guess at the structure, which DFT may not use (10 atoms): 8 s on 4 vCPUs (AMD EPYC).", "r²SCAN+U single point, 6 runs (spin-polarised): from 10 s (10 atoms, 108 k-points, light settings) to 25 s (10 atoms, 7×7×7 k-mesh) on 4 vCPUs (AMD EPYC), summing to 85 s.", "r²SCAN+U single point, 4 runs (spin-polarised): from 10 s (10 atoms, 400 k-points) to 56 s (20 atoms, 200 k-points) on 16 vCPUs (AMD EPYC), summing to 99 s.", "r²SCAN+U relaxation (10 atoms, 98 k-points, spin-polarised, 5 steps): 7 s on 16 vCPUs (AMD EPYC).", "r²SCAN+U single point with band energies, 3 runs (20 atoms, spin-polarised): from 13 s (24 k-points, bands at 12 k-points) to 84 s (200 k-points, bands at 144 k-points) on 16 vCPUs (AMD EPYC), summing to 2.4 min.", "r²SCAN+U+SOC single point with band energies (20 atoms, 24 k-points, bands at 12 k-points): 71 s on 16 vCPUs (AMD EPYC).", "Together these used 91 vCPU-minutes."]}}